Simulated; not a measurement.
{"formula": "Sc9Zr4Al11", "space_group": "Cmmm", "property": "Bader charges", "method": {"name": "r²SCAN, with Bader's analysis of the density", "program": "our DFT code", "known_error": "In our tests on over 100 crystals, our DFT code's and VASP's mean charges of an element differed by 0.01 e in the median, and by about 0.3 e at most, in perchlorates, where our DFT code's match a calculation with all the electrons."}, "notes": ["Sites are numbered by element in the order of the structure's list, and are given only where an element's atoms differ by 0.05 e or more.", "A Bader charge is not an oxidation state: in a salt it's usually smaller, and in an alloy it also counts how the atoms share the space.", "Our own script averages the atoms' charges, and gives any maximum of the density on a bond between two like atoms of a non-metal or metalloid to those atoms.", "Electrons between the atoms, as in an electride, count as an atom's unless the density has a maximum there."], "caution": "The crystal's structure or ground state is in some doubt; see the notes after the results.", "values": {"mean_charges_e": {"Sc": 1.22, "Zr": 0.53, "Al": -1.19}, "charges_of_unlike_sites_e": {"Sc1": 0.96, "Sc2": 1.24, "Sc3": 1.27, "Al1": -1.16, "Al2": -1.07, "Al3": -1.39, "Al4": -1.36, "Al5": -1.07}, "mean_basin_volumes_Å3": {"Sc": 13.2, "Zr": 19.5, "Al": 25.2}}, "structure": {"cell": {"a": 16.821, "b": 18.515, "c": 3.044}, "sites": [["Sc", "2a", 0, 0, 0], ["Sc", "8p", 0.1195, 0.4124, 0], ["Sc", "8p", 0.1197, 0.2428, 0], ["Zr", "8p", 0.1491, 0.0831, 0], ["Al", "2c", 0.5, 0, 0.5], ["Al", "4h", 0.2642, 0, 0.5], ["Al", "4j", 0, 0.1422, 0.5], ["Al", "4j", 0, 0.3301, 0.5], ["Al", "8q", 0.2437, 0.3254, 0.5]], "relaxed_in": "r²SCAN", "starting_structure": "a calculated one from the Alexandria database"}, "ground_state": {"method": "r²SCAN", "program": "our DFT code", "energy_above_hull_meV_per_atom": 84, "magnetic_order": "ferrimagnetic", "kind_of_order_is_decided_in_this_method": false}, "notes_on_the_results": {"notes": ["The remaining notes are on the crystal's structure and ground state.", "The magnetic order is undecided, since the lowest states are too close to rank with confidence. DFT often gives a metal weak moments that the real one lacks, so this one's may not be real."]}, "run_times": {"this_property": ["Our DFT code, r²SCAN single point with Bader charges (24 atoms, 180 k-points, spin-polarised): 1.8 min on 16 vCPUs (AMD EPYC)."]}}